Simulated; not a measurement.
{"formula": "La2ZnIn3", "space_group": "Fmmm", "property": "relaxed structure and formation energy", "method": {"name": "r²SCAN", "program": "dft", "known_error": "On alloys and other crystals with few anions or none in our tests, it missed measured formation enthalpies by 0.05 eV per atom and volumes by 1.5% on average. Its competing phases and elements may have used any of our builds. Put on one zero, their energies agreed within 0.13 meV per atom in nine of ten, but about one magnetic run in fifty ended in another state."}, "notes": ["A learned potential took the relaxation's first steps, and DFT finished it. No distortion of lower symmetry was looked for, except any that an order of spins or orbitals brings, so the crystal may be unstable against one.", "The hull is built from a list of measured and predicted phases of these elements, in the same method. Most of those were relaxed by a learned potential and then loosely by DFT, which in a few left the potential's cell as it was.", "The states at the Fermi level are averaged over about 0.1 eV.", "A label such as La1 counts that element's sites, in the structure's order.", "The formation energy is relative to double hcp La, hcp Zn and tetragonal In."], "structure": {"cell": {"a": 8.058, "b": 9.684, "c": 16.771}, "sites": [["La", "8f", 0.25, 0.25, 0.25], ["La", "8g", 0.2506, 0, 0], ["Zn", "8i", 0, 0, 0.1672], ["In", "8i", 0, 0, 0.3285], ["In", "16m", 0, 0.2431, 0.0859]], "relaxed_in": "r²SCAN", "before_relaxation": {"source": "a calculated one from the Alexandria database", "space_group": "Fmmm", "cell": {"a": 7.869, "b": 9.816, "c": 16.96}, "sites": [["La", "8f", 0.25, 0.25, 0.25], ["La", "8g", 0.2496, 0, 0], ["Zn", "8i", 0, 0, 0.1671], ["In", "8i", 0, 0, 0.3287], ["In", "16m", 0, 0.2438, 0.0858]]}}, "values": {"formation_energy_eV_per_atom": -0.61, "energy_above_hull_meV_per_atom": 26, "cohesive_energy_eV_per_atom": 3.36, "band_gap_eV": 0.0, "states_at_fermi_level_per_eV_per_atom": 0.62, "unenhanced_sommerfeld_coefficient_mJ_per_K2_per_mol_of_atoms": 1.45, "density_g_per_cm3": 6.98, "volume_Å3_per_atom": 27.27, "magnetic_order": "none", "dimensions_of_bonding": 3, "is_polar": false, "nearest_neighbours_Å": {"Zn–In": 2.71, "La–In": 3.41}, "neighbours": {"La1": "8 In at 3.41 Å, 4 Zn at 3.44 Å and 2 La at 4.03 Å", "La2": "10 In (4 at 3.42 and 6 at 3.51 Å), 2 Zn at 3.46 Å and 2 La at 4.02 and 4.04 Å", "Zn": "3 In (1 at 2.71 and 2 at 2.72 Å) and 6 La (4 at 3.44 and 2 at 3.46 Å)", "In1": "1 Zn at 2.71 Å, 2 In at 2.87 Å and 6 La (4 at 3.41 and 2 at 3.51 Å)", "In2": "1 Zn at 2.72 Å, 2 In at 2.87 and 2.88 Å and 6 La (2 at 3.41, 2 at 3.42 and 2 at 3.51 Å)"}, "lowest_mixture_of_other_formulas": [{"formula": "LaIn2", "space_group": "Imma", "share_of_atoms": 0.5, "formation_energy_eV_per_atom": -0.67, "structure_is_from": "the Materials Project"}, {"formula": "LaZnIn", "space_group": "P6_3mc", "share_of_atoms": 0.5, "formation_energy_eV_per_atom": -0.6, "structure_is_from": "our own calculations"}], "energy_above_that_mixture_meV_per_atom": 26}, "notes_on_the_results": {"notes": ["Another structure of this formula, one built by analogy with a form of Sr₂ZnIn₃, in space group Cm, lies 13 meV per atom below the crystal. That structure has a formation energy of −0.622 eV per atom and 26.9 Å³ per atom, and is listed with 6 atoms in its primitive cell. On its own mesh of k-points, that structure's gap is zero in r²SCAN.", "No lower state came from starting with parallel or opposed spins."]}, "run_times": {"relaxation_and_ground_state": ["The learned potential PET-MAD, first guess at the structure, which DFT may not use (12 atoms): 21 s on 4 vCPUs (AMD EPYC).", "r²SCAN single point, 5 runs (12 atoms): from 22 s (135 k-points, light settings) to 78 s (252 k-points) on 4 vCPUs (Intel Xeon), summing to 3.4 min.", "r²SCAN single point, 8 runs (spin-polarised, light settings): from 17 s (24 atoms, 72 k-points) to 41 s (12 atoms, 135 k-points) on 16 vCPUs, summing to 3.4 min.", "r²SCAN relaxation (12 atoms, 128 k-points, 5 steps): 18 s on 16 vCPUs (Intel Xeon).", "r²SCAN single point with band energies (12 atoms, 189 k-points, bands at 137 k-points): 47 s on 16 vCPUs (Intel Xeon).", "Together these used 87 vCPU-minutes."]}}